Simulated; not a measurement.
{"material": "TiN(001) on Nb₂O₅(111) (B-type pentoxide structure)", "family": "metal films on ceramics with which they would react", "design": {"metal": "TiN(001)", "substrate": "Nb2O5(111)"}, "interface": "TiN(001) on Nb₂O₅(111) (B-type pentoxide structure)", "metal_structure": "rock salt", "model": "A clean film on a clean face, at 0 K. It is strained to a common cell with at least six of its atoms to a layer, and never to a smaller one or a multiple of that, even where the two lattices match, so it usually meets the face at many different sites. The work of adhesion is the work to part them, or twice the metal's surface energy if that is less. The contact angle follows from it by the Young–Dupré equation.", "method": "r²SCAN+rVV10 with PAW at 450 eV, in the DFT code. The learned potential PET-MAD searched for the face's reconstruction and the film's placing, and DFT relaxed the lowest that it found, with the ceramic's lower half held and the film's outer layers rigid. There is no dipole correction. Each material's crystal and surface energy, and an insulator's band edges, were calculated once beforehand, and aren't among this design's timed runs.", "check_against_measurements": {"summary": "This method failed its check. On 45 pairs that would react, changes in the work of adhesion were 1.3 J/m² from those of liquid drops, mostly read at second hand, where 0.45 was allowed and predicting none gives 0.94. Under half of the large changes had the right sign. The drops' works were divided by 0.78, for temperature. A real drop lies on the products of its reaction, while this film lies on the unreacted crystal. The angle was not scored, and the height and any barrier are unchecked.", "properties": {}}, "warnings": ["A barrier below about 1 eV may be no barrier at all, since r²SCAN's Fermi level stops near its own conduction edge, which lies up to 0.8 eV below HSE06's.", "There is no Hubbard U, and no spin unless the metal is a magnet, so electrons that pass to the oxide's cations are poorly described.", "The film is perfectly ordered, and none of its elements is let gather at a face. Its contact angle is only formal.", "To fit the cell, the film is strained by over 7% in one direction, far more than a thick film would hold. The work to part is that strained film's, while the metal's surface energy, which sets the contact angle and caps the work of adhesion, is the unstrained one."], "work_of_adhesion_J_per_m2": 1.42, "work_to_part_J_per_m2": 1.42, "work_to_part_before_sides_relax_J_per_m2": 2.43, "work_to_part_by_PET_MAD_J_per_m2": 1.09, "contact_angle_degrees": 102, "metal_surface_energy_J_per_m2": 1.78, "ceramic_surface_energy_mean_of_both_faces_J_per_m2": 0.99, "first_layer_above_highest_ceramic_atom_angstrom": 1.9, "first_layer_to_nearest_ceramic_atom": {"N–O": {"least_angstrom": 2.49, "mean_angstrom": 2.73}, "N–Nb": {"least_angstrom": 2.2, "mean_angstrom": 3.25}, "Ti–O": {"least_angstrom": 1.97, "mean_angstrom": 2.21}, "Ti–Nb": {"least_angstrom": 3.03, "mean_angstrom": 3.32}}, "in_the_top_angstrom_of_a_cell_of_the_bare_face": "5 O and 2 Nb", "area_angstrom2": 100.8, "film_principal_strains": [0.0828, -0.0522], "angle_as_laid_between_film_shortest_in_plane_bond_and_face_shortest_repeat_degrees": 17.4, "k_mesh": [4, 2, 1], "electron_barrier_with_HSE06_edges_eV": 0.4, "ceramic_HSE06_gap_on_its_mesh_eV": 4.18, "barrier_range_over_the_middle_atoms_eV": 0.52, "barrier_definition": "The bulk's HSE06 conduction edge, lined up on the electrostatic potential at the slab's middle atoms, less the slab's r²SCAN+rVV10 Fermi level. The range is the span of those atoms' line-ups. That span is between single sites of a thin, relaxed slab, and isn't the mean's error. In 173 test designs the innermost atoms alone moved the mean by at most about 0.25 eV.", "bulk_HSE06_and_r2SCAN_edges_seconds_on_16_CPUs": 34, "crystals": ["Nb₂O₅ is indexed in C2/c, with a = 12.775 Å, b = 4.868 Å, c = 5.549 Å, β = 105.1°, as DFT relaxed it. It started from the Crystallography Open Database's entry 1528678, which PET-MAD relaxed first."], "structure_relaxed_by_PET_MAD": {"cell_angstrom": [[6.835, 0.0, 0.0], [-0.772, 14.743, 0.0], [0.0, 0.0, 28.622]], "elements": ["O", "O", "O", "O", "O", "O", "O", "O", "Nb", "Nb", "Nb", "Nb", "O", "O", "O", "O", "Nb", "Nb", "Nb", "Nb", "O", "O", "O", "O", "O", "O", "O", "O", "O", "O", "O", "O", "O", "O", "O", "O", "Nb", "Nb", "Nb", "Nb", "O", "O", "O", "O", "Nb", "Nb", "Nb", "Nb", "O", "O", "O", "O", "O", "O", "O", "O", "O", "O", "O", "O", "O", "O", "O", "O", "Nb", "Nb", "Nb", "Nb", "O", "O", "O", "O", "Nb", "Nb", "Nb", "Nb", "O", "O", "O", "O", "O", "O", "O", "O", "Ti", "Ti", "Ti", "Ti", "Ti", "Ti", "Ti", "Ti", "Ti", "Ti", "Ti", "N", "N", "N", "N", "N", "N", "N", "N", "N", "N", "N", "Ti", "Ti", "Ti", "Ti", "Ti", "Ti", "Ti", "Ti", "Ti", "Ti", "Ti", "N", "N", "N", "N", "N", "N", "N", "N", "N", "N", "N", "Ti", "Ti", "Ti", "Ti", "Ti", "Ti", "Ti", "Ti", "Ti", "Ti", "Ti", "N", "N", "N", "N", "N", "N", "N", "N", "N", "N", "N", "Ti", "Ti", "Ti", "Ti", "Ti", "Ti", "Ti", "Ti", "Ti", "Ti", "Ti", "N", "N", "N", "N", "N", "N", "N", "N", "N", "N", "N"], "positions_angstrom": [[2.577, 1.034, 5.5], [2.191, 8.405, 5.5], [-0.389, 14.46, 5.932], [-0.003, 7.089, 5.932], [0.567, 2.934, 6.226], [0.181, 10.305, 6.226], [4.447, 2.813, 6.386], [4.061, 10.184, 6.386], [2.459, 2.632, 6.434], [2.073, 10.003, 6.434], [2.106, 6.618, 6.453], [1.72, 13.99, 6.453], [2.406, 4.895, 5.97], [2.02, 12.266, 5.97], [5.759, 5.018, 7.196], [5.373, 12.39, 7.196], [5.933, 3.211, 7.415], [5.547, 10.582, 7.415], [5.808, 6.946, 7.417], [5.422, 14.318, 7.417], [3.912, 7.046, 7.075], [3.526, 14.417, 7.075], [1.11, 6.429, 7.998], [0.724, 13.801, 7.998], [2.33, 2.026, 8.12], [1.944, 9.398, 8.12], [6.578, 1.318, 8.31], [6.192, 8.69, 8.31], [0.539, 3.811, 9.027], [0.153, 11.182, 9.027], [4.784, 3.158, 9.089], [4.398, 10.53, 9.089], [5.743, 6.174, 9.51], [5.357, 13.545, 9.51], [2.858, 5.498, 9.834], [2.472, 12.87, 9.834], [0.945, 5.501, 9.843], [0.559, 12.872, 9.843], [1.108, 1.869, 9.9], [0.722, 9.241, 9.9], [1.449, 0.139, 10.266], [1.063, 7.511, 10.266], [4.326, 0.739, 10.394], [3.94, 8.11, 10.394], [4.314, 6.36, 10.771], [3.9, 13.741, 10.729], [4.456, 2.778, 10.775], [4.02, 10.106, 10.793], [2.544, 2.783, 10.796], [2.101, 10.138, 10.824], [6.447, 2.13, 11.083], [6.078, 9.446, 11.253], [0.732, 5.135, 11.653], [0.147, 12.505, 11.644], [4.982, 4.44, 11.654], [4.392, 11.811, 11.683], [5.673, 6.968, 12.432], [5.188, 14.305, 12.323], [3.202, 5.934, 12.548], [2.541, 13.453, 12.538], [4.376, 1.656, 12.738], [3.73, 9.143, 12.763], [1.497, 1.619, 12.959], [0.881, 8.598, 13.911], [6.407, 1.332, 13.07], [5.974, 8.757, 13.212], [6.484, 5.008, 13.232], [5.785, 12.491, 13.19], [6.273, 3.249, 13.498], [5.948, 10.707, 13.458], [3.536, 3.339, 14.718], [2.424, 10.955, 14.641], [3.011, 1.696, 13.966], [2.866, 9.048, 14.413], [3.207, 5.348, 14.226], [2.346, 12.925, 14.226], [1.276, 4.927, 14.371], [0.284, 12.801, 14.516], [5.233, 5.551, 14.668], [4.245, 13.118, 14.625], [6.373, 1.073, 14.836], [4.904, 8.979, 14.854], [1.965, 14.815, 14.861], [2.937, 7.096, 14.901], [4.232, 24.37, 16.796], [5.898, 27.033, 16.794], [4.875, 20.342, 16.77], [6.615, 22.963, 16.925], [1.563, 25.688, 16.822], [4.188, 13.614, 16.787], [5.735, 16.259, 16.777], [7.376, 18.97, 16.833], [2.301, 21.676, 16.904], [8.386, 14.969, 16.864], [3.196, 17.696, 16.825], [3.772, 26.335, 16.836], [6.234, 14.269, 16.859], [4.51, 22.303, 16.917], [6.266, 25.0, 16.768], [1.995, 12.948, 16.752], [3.661, 15.659, 16.811], [5.313, 18.307, 16.774], [6.993, 20.98, 16.834], [1.95, 23.698, 16.702], [7.886, 16.961, 16.722], [2.713, 19.696, 16.785], [1.954, 23.687, 18.889], [3.731, 26.351, 18.899], [2.76, 19.656, 18.904], [4.498, 22.321, 18.93], [6.293, 25.031, 18.898], [1.94, 12.941, 18.886], [3.643, 15.641, 18.897], [5.326, 18.297, 18.885], [7.05, 20.969, 18.922], [6.215, 14.287, 18.913], [7.904, 16.965, 18.882], [4.126, 24.343, 18.884], [5.869, 27.024, 18.869], [4.903, 20.304, 18.88], [6.65, 22.995, 18.906], [1.586, 25.69, 18.884], [4.082, 13.622, 18.867], [5.772, 16.296, 18.882], [7.461, 18.965, 18.869], [2.361, 21.668, 18.931], [8.352, 14.958, 18.9], [3.199, 17.647, 18.882], [4.111, 24.34, 21.01], [5.835, 27.021, 21.01], [4.943, 20.32, 21.01], [6.667, 23.0, 21.01], [1.556, 25.68, 21.01], [4.051, 13.618, 21.01], [5.775, 16.299, 21.01], [7.499, 18.979, 21.01], [2.388, 21.66, 21.01], [8.331, 14.958, 21.01], [3.219, 17.639, 21.01], [3.695, 26.351, 21.01], [6.191, 14.288, 21.01], [4.527, 22.33, 21.01], [6.251, 25.01, 21.01], [1.912, 12.948, 21.01], [3.635, 15.629, 21.01], [5.359, 18.309, 21.01], [7.083, 20.99, 21.01], [1.972, 23.67, 21.01], [7.915, 16.969, 21.01], [2.804, 19.649, 21.01], [1.972, 23.67, 23.122], [3.695, 26.351, 23.122], [2.804, 19.649, 23.122], [4.527, 22.33, 23.122], [6.251, 25.01, 23.122], [1.912, 12.948, 23.122], [3.635, 15.629, 23.122], [5.359, 18.309, 23.122], [7.083, 20.99, 23.122], [6.191, 14.288, 23.122], [7.915, 16.969, 23.122], [4.111, 24.34, 23.122], [5.835, 27.021, 23.122], [4.943, 20.32, 23.122], [6.667, 23.0, 23.122], [1.556, 25.68, 23.122], [4.051, 13.618, 23.122], [5.775, 16.299, 23.122], [7.499, 18.979, 23.122], [2.388, 21.66, 23.122], [8.331, 14.958, 23.122], [3.219, 17.639, 23.122]]}, "structure_relaxed_by_DFT": {"cell_angstrom": [[6.835, 0.0, 0.0], [-0.772, 14.743, 0.0], [0.0, 0.0, 28.622]], "elements": ["O", "O", "O", "O", "O", "O", "O", "O", "Nb", "Nb", "Nb", "Nb", "O", "O", "O", "O", "Nb", "Nb", "Nb", "Nb", "O", "O", "O", "O", "O", "O", "O", "O", "O", "O", "O", "O", "O", "O", "O", "O", "Nb", "Nb", "Nb", "Nb", "O", "O", "O", "O", "Nb", "Nb", "Nb", "Nb", "O", "O", "O", "O", "O", "O", "O", "O", "O", "O", "O", "O", "O", "O", "O", "O", "Nb", "Nb", "Nb", "Nb", "O", "O", "O", "O", "Nb", "Nb", "Nb", "Nb", "O", "O", "O", "O", "O", "O", "O", "O", "Ti", "Ti", "Ti", "Ti", "Ti", "Ti", "Ti", "Ti", "Ti", "Ti", "Ti", "N", "N", "N", "N", "N", "N", "N", "N", "N", "N", "N", "Ti", "Ti", "Ti", "Ti", "Ti", "Ti", "Ti", "Ti", "Ti", "Ti", "Ti", "N", "N", "N", "N", "N", "N", "N", "N", "N", "N", "N", "Ti", "Ti", "Ti", "Ti", "Ti", "Ti", "Ti", "Ti", "Ti", "Ti", "Ti", "N", "N", "N", "N", "N", "N", "N", "N", "N", "N", "N", "Ti", "Ti", "Ti", "Ti", "Ti", "Ti", "Ti", "Ti", "Ti", "Ti", "Ti", "N", "N", "N", "N", "N", "N", "N", "N", "N", "N", "N"], "positions_angstrom": [[2.577, 1.034, 5.5], [2.191, 8.405, 5.5], [-0.389, 14.46, 5.932], [-0.003, 7.089, 5.932], [0.567, 2.934, 6.226], [0.181, 10.305, 6.226], [4.447, 2.813, 6.386], [4.061, 10.184, 6.386], [2.459, 2.632, 6.434], [2.073, 10.003, 6.434], [2.106, 6.618, 6.453], [1.72, 13.99, 6.453], [2.406, 4.895, 5.97], [2.02, 12.266, 5.97], [5.759, 5.018, 7.196], [5.373, 12.39, 7.196], [5.933, 3.211, 7.415], [5.547, 10.582, 7.415], [5.808, 6.946, 7.417], [5.422, 14.318, 7.417], [3.912, 7.046, 7.075], [3.526, 14.417, 7.075], [1.11, 6.429, 7.998], [0.724, 13.801, 7.998], [2.33, 2.026, 8.12], [1.944, 9.398, 8.12], [6.578, 1.318, 8.31], [6.192, 8.69, 8.31], [0.539, 3.811, 9.027], [0.153, 11.182, 9.027], [4.784, 3.158, 9.089], [4.398, 10.53, 9.089], [5.743, 6.174, 9.51], [5.357, 13.545, 9.51], [2.858, 5.498, 9.834], [2.472, 12.87, 9.834], [0.945, 5.501, 9.843], [0.559, 12.872, 9.843], [1.108, 1.869, 9.9], [0.722, 9.241, 9.9], [1.449, 0.139, 10.266], [1.063, 7.511, 10.266], [4.326, 0.739, 10.394], [3.94, 8.11, 10.394], [4.312, 6.371, 10.799], [3.889, 13.742, 10.752], [4.442, 2.781, 10.788], [4.022, 10.104, 10.822], [2.531, 2.79, 10.778], [2.105, 10.151, 10.798], [6.449, 2.151, 11.059], [6.097, 9.46, 11.202], [0.759, 5.138, 11.643], [0.178, 12.513, 11.606], [5.006, 4.417, 11.616], [4.431, 11.813, 11.651], [5.674, 6.966, 12.378], [5.226, 14.311, 12.281], [3.216, 5.898, 12.504], [2.61, 13.475, 12.509], [4.38, 1.678, 12.719], [3.776, 9.208, 12.725], [1.483, 1.725, 12.962], [0.877, 8.587, 13.928], [6.405, 1.336, 13.029], [5.985, 8.769, 13.207], [6.48, 5.009, 13.219], [5.751, 12.496, 13.214], [6.245, 3.266, 13.524], [6.009, 10.709, 13.461], [3.619, 3.371, 14.671], [2.381, 10.982, 14.567], [3.002, 1.724, 13.972], [2.868, 9.056, 14.42], [3.214, 5.329, 14.216], [2.348, 12.921, 14.212], [1.307, 4.886, 14.366], [0.304, 12.864, 14.438], [5.292, 5.628, 14.655], [4.306, 13.056, 14.538], [6.354, 1.037, 14.782], [4.9, 8.956, 14.81], [1.973, 14.822, 14.811], [2.964, 7.092, 14.821], [4.304, 24.442, 16.688], [5.891, 27.061, 16.705], [4.927, 20.414, 16.65], [6.646, 22.995, 16.798], [1.478, 25.687, 16.713], [4.232, 13.663, 16.72], [5.772, 16.289, 16.675], [7.329, 18.97, 16.703], [2.335, 21.714, 16.817], [8.316, 14.983, 16.77], [3.319, 17.754, 16.733], [3.811, 26.373, 16.772], [6.273, 14.307, 16.784], [4.528, 22.34, 16.854], [6.28, 25.037, 16.675], [2.032, 12.968, 16.651], [3.684, 15.693, 16.747], [5.325, 18.331, 16.685], [7.018, 21.022, 16.754], [1.976, 23.728, 16.61], [7.884, 16.981, 16.612], [2.753, 19.742, 16.705], [2.009, 23.73, 18.765], [3.703, 26.368, 18.811], [2.859, 19.707, 18.798], [4.491, 22.361, 18.839], [6.308, 25.055, 18.818], [2.0, 12.978, 18.775], [3.676, 15.69, 18.792], [5.365, 18.336, 18.811], [7.007, 20.972, 18.821], [6.233, 14.315, 18.831], [7.877, 16.986, 18.779], [4.153, 24.384, 18.77], [5.882, 27.053, 18.759], [4.932, 20.345, 18.772], [6.669, 23.019, 18.783], [1.59, 25.722, 18.78], [4.106, 13.665, 18.768], [5.786, 16.326, 18.774], [7.498, 18.999, 18.751], [2.363, 21.69, 18.829], [8.371, 14.99, 18.793], [3.214, 17.683, 18.775], [4.127, 24.37, 20.899], [5.851, 27.051, 20.899], [4.959, 20.35, 20.899], [6.683, 23.03, 20.899], [1.572, 25.711, 20.899], [4.067, 13.648, 20.899], [5.791, 16.329, 20.899], [7.515, 19.009, 20.899], [2.403, 21.69, 20.899], [8.347, 14.989, 20.899], [3.235, 17.669, 20.899], [3.711, 26.381, 20.9], [6.207, 14.318, 20.9], [4.543, 22.36, 20.9], [6.267, 25.04, 20.9], [1.928, 12.978, 20.9], [3.651, 15.659, 20.9], [5.375, 18.339, 20.9], [7.099, 21.02, 20.9], [1.987, 23.7, 20.9], [7.931, 16.999, 20.9], [2.819, 19.68, 20.9], [1.988, 23.7, 23.012], [3.711, 26.381, 23.012], [2.819, 19.68, 23.012], [4.543, 22.36, 23.012], [6.267, 25.04, 23.012], [1.928, 12.978, 23.012], [3.651, 15.659, 23.012], [5.375, 18.339, 23.012], [7.099, 21.02, 23.012], [6.207, 14.318, 23.012], [7.931, 16.999, 23.012], [4.127, 24.37, 23.012], [5.851, 27.051, 23.012], [4.959, 20.35, 23.012], [6.683, 23.03, 23.012], [1.572, 25.711, 23.012], [4.067, 13.648, 23.012], [5.791, 16.329, 23.012], [7.515, 19.009, 23.012], [2.403, 21.69, 23.012], [8.347, 14.989, 23.012], [3.235, 17.669, 23.012]]}, "notes_on_the_results": {"warnings": ["By PET-MAD's energies of known phases, these two would react, by 0.06 eV an atom. This is their contact before any new phase has grown."]}, "run_times": ["search of a film's placings with PET-MAD (172 atoms): 308 s on 16 vCPUs (AMD EPYC).", "r²SCAN+rVV10 relaxation of a slab, 5 runs (84 to 172 atoms): 52 to 423 s each on 16 vCPUs (AMD EPYC).", "r²SCAN+rVV10 levels of a slab (172 atoms): 103 s on 16 vCPUs (AMD EPYC)."]}